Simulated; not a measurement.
{"title": "On SnF₄(001), one Sn atom takes 4 Cl in exchange for the surface's halide", "sort": "ligand exchange", "process": "A model of a step in thermal atomic layer etching. Materials and reagents are varied systematically, so this pair needn't be a known or workable etch.", "surface": "SnF₄(001). The reacting atom is one of the top Sn atoms, chosen for its low coordination. It starts with 6 F as neighbours, of which 2 F are terminal.", "notation": "Each energy is that of its equation's right side less the left, so it's negative where energy is released. What isn't in square brackets is a gas.", "series": [{"series": "On fluorides and fluorinated surfaces, a metal atom takes 4 Cl in exchange for the surface's halide", "what_changes": "the surface", "here": "SnF₄(001)"}, {"series": "On SnF₄(001), one Sn atom takes 4 of an anionic ligand in exchange for the surface's halide", "what_changes": "the ligand", "here": "Cl"}, {"series": "On SnF₄(001), one Sn atom takes one Cl after another", "what_changes": "their number", "here": 4}, {"series": "On fluorides and fluorinated surfaces, a metal atom takes as many Cl as its valence", "what_changes": "the surface", "here": "SnF₄(001)"}], "method": {"slab": "The slab was cut from the crystal, at r²SCAN+rVV10's lattice, as a stoichiometric and nonpolar one whose ending the learned potential PET-MAD chose. Both its sides were relaxed in r²SCAN+rVV10 before its lowest atoms were held. For this record DFT relaxed all but the 40 held atoms of the slab's 150 (Sn₃₀F₁₂₀), in a periodic cell of 12.84 by 12.84 Å at 90° (1.65 nm²) that is 30 Å high.", "dft": "Plane-wave PAW DFT in our DFT code, with a cutoff of 570 eV (around which the plane waves fade out), the Γ point alone, Gaussian smearing of 0.02 eV and a dipole correction. Each gas is one molecule in a box, at the same cutoff. Structures were converged on r²SCAN+rVV10's own forces, to 0.03 eV/Å unless a doubt says otherwise, by our optimiser, in which a learned potential only chooses the next point. Each energy is then a single point with a search for lower electronic states, magnetic ones included. The values in HSE06-D3(BJ), rev-vdW-DF2, RPBE and ωB97M-V are such single points on r²SCAN+rVV10's structures, and not those methods' own minima or saddles. RPBE has no dispersion term, so can put a state that dispersion binds, as it does a large adsorbed molecule, far too high.", "search": "Each changed surface was searched with the potential PET-MAD-S 1.6, learned from r²SCAN without spin, with D3(BJ) added, in 432 to 480 relaxations from random starts, short hot dynamics, ligands placed anew and hops of anions. Only forms in which every ligand is whole and bonded to the reacting atom, and no other metal atom has moved by over 1.6 Å, were counted. Those counts include a deeper search, from new starts and with more moves of anions, for the surface with 3 Cl on its Sn atom and 3 F fewer, the surface with 4 Cl on its Sn atom and 4 F fewer and the surface without its Sn atom and 4 F. The vacancy was also searched without the limit on moves, which gained 0.1 eV at most. Molecules' shapes and spins were searched with the learned potential OrbMol-v2. DFT relaxed the lowest one or few of each, and its own lowest is given. A lower form may exist.", "crystal": "The bulk crystal is SnF₄ in the space group I4/mmm, relaxed in r²SCAN+rVV10, with a 6×6×7 mesh of k-points."}, "known_errors": ["This sort missed our check against the temperatures at which chlorosilanes and TiCl₄ begin to etch fluoride powders, which tests only an order. Over 17 cases, the energy of an atom's whole removal from one flat face in r²SCAN+rVV10 put 28 of 38 like pairs (74%) in the measured order, where the mark was 75% and chance gives 50%. Those cases rest on seven slabs, and no other ligand or sort of surface was tested.", "A search with twice the effort and another seed led DFT to a form of one of the changed surfaces over 0.1 eV lower in 11 of 46 repeated cases (by up to 1.33 eV). Those repeats were made without any deeper search. On halides, slabs with 1.5 to 2.1 times the atoms changed 12 cases' energies by 0.076 eV on average (2.1% of their mean size), and by at most 0.22. VASP, on the same structures and where it found the same total moments, changed 26 cases' energies by 0.035 eV on average (1.3% of their mean size), and by at most 0.18. A finer k-mesh changed 24 cases' energies by 0.007 eV on average (0.2% of their mean size), and by at most 0.08.", "With two or more ligands on the atom, one search alone can miss a far lower form. ", "Molecules and crystals passed our check of the changes between like cases, against measured or tabulated enthalpies, which include the vibrations that these energies lack. r²SCAN+rVV10's mean errors, with their shares of the enthalpies' mean size, were 0.17 eV (5%) for 19 sublimations of halides, 0.10 eV (9%) for 13 gaseous dimers and adducts, 0.31 eV (33%) for 9 gas reactions that each exchange two to four F for Cl (half of it from InF₃ alone) and 0.33 eV (35%) for 4 reactions that form gaseous acetylacetonates. In the first two groups its values mostly lie above the enthalpies. On r²SCAN+rVV10's structures the four shares were 4, 8, 50 and 52% in HSE06-D3(BJ); 11, 10, 39 and 46% in rev-vdW-DF2; 43, 42, 41 and 53% in RPBE; 4, 5, 35 and 24% in ωB97M-V.", "Energies are electronic ones, extrapolated to no smearing, with no zero-point, thermal or entropy terms and no spin–orbit coupling. They hold for this slab and coverage, and the slab's size wasn't varied for this case.", "These are differences between minima. No barrier was calculated, nor any decomposition of the ligands, and each gas is the one written molecule, though some would condense or form larger ones."], "values": [{"quantity": "energy to take up the last ligand from its acid", "definition": "[the surface with 3 Cl on its Sn atom and 3 F fewer] + HCl → [the surface with 4 Cl on its Sn atom and 4 F fewer] + HF", "eV": {"r²SCAN+rVV10": 0.37, "HSE06-D3(BJ)": 0.2, "rev-vdW-DF2": 0.16, "RPBE": 0.12, "ωB97M-V": 0.39}, "agreement": "The 4 methods with dispersion agree on the sign, and span 0.23 eV, or 62% of r²SCAN+rVV10's value. RPBE, without dispersion, has the same sign as r²SCAN+rVV10."}, {"quantity": "energy for the atom to leave with its ligands", "definition": "[the surface with 4 Cl on its Sn atom and 4 F fewer] → [the surface without its Sn atom and 4 F] + SnCl₄", "eV": {"r²SCAN+rVV10": 2.08, "HSE06-D3(BJ)": 1.87, "rev-vdW-DF2": 1.3, "RPBE": -0.67, "ωB97M-V": 1.82}, "agreement": "The 4 methods with dispersion agree on the sign, and span 0.78 eV, or 38% of r²SCAN+rVV10's value. RPBE, without dispersion, has the opposite sign to r²SCAN+rVV10."}, {"quantity": "energy for the atom to leave as its plain halide", "definition": "[the starting surface] → [the surface without its Sn atom and 4 F] + SnF₄", "eV": {"r²SCAN+rVV10": 4.56, "HSE06-D3(BJ)": 4.04, "rev-vdW-DF2": 3.28, "RPBE": 1.47, "ωB97M-V": 4.3}, "agreement": "The 4 methods with dispersion agree on the sign, and span 1.28 eV, or 28% of r²SCAN+rVV10's value. RPBE, without dispersion, has the same sign as r²SCAN+rVV10."}, {"quantity": "energy of the whole removal from this site", "definition": "[the starting surface] + 4 HCl → [the surface without its Sn atom and 4 F] + SnCl₄ + 4 HF", "eV": {"r²SCAN+rVV10": 3.1, "HSE06-D3(BJ)": 2.21, "rev-vdW-DF2": 1.8, "RPBE": 0.1, "ωB97M-V": 2.72}, "agreement": "The 4 methods with dispersion agree on the sign, and span 1.30 eV, or 42% of r²SCAN+rVV10's value. RPBE, without dispersion, has the same sign as r²SCAN+rVV10."}, {"quantity": "energy of the whole removal from the bulk crystal", "definition": "[one Sn atom's share of the bulk crystal] + 4 HCl → SnCl₄ + 4 HF", "eV": {"r²SCAN+rVV10": 0.67, "HSE06-D3(BJ)": -0.09, "rev-vdW-DF2": -0.01, "RPBE": -1.07, "ωB97M-V": 0.39}, "agreement": "The 4 methods with dispersion disagree on the sign, and span 0.76 eV, or 113% of r²SCAN+rVV10's value. RPBE, without dispersion, has the opposite sign to r²SCAN+rVV10."}, {"quantity": "energy to take up the last ligand from another reagent", "definition": "[the surface with 3 Cl on its Sn atom and 3 F fewer] + SiCl₄ → [the surface with 4 Cl on its Sn atom and 4 F fewer] + SiFCl₃", "eV": {"r²SCAN+rVV10": -0.18, "HSE06-D3(BJ)": -0.24, "rev-vdW-DF2": -0.32, "RPBE": -0.35, "ωB97M-V": -0.13}, "agreement": "The 4 methods with dispersion agree on the sign, and span 0.19 eV, or 106% of r²SCAN+rVV10's value. RPBE, without dispersion, has the same sign as r²SCAN+rVV10."}, {"quantity": "energy of the whole removal from this site by that reagent", "definition": "[the starting surface] + 4 SiCl₄ → [the surface without its Sn atom and 4 F] + SnCl₄ + 4 SiFCl₃", "eV": {"r²SCAN+rVV10": 0.93, "HSE06-D3(BJ)": 0.47, "rev-vdW-DF2": -0.12, "RPBE": -1.74, "ωB97M-V": 0.63}, "agreement": "The 4 methods with dispersion disagree on the sign, and span 1.05 eV, or 113% of r²SCAN+rVV10's value. RPBE, without dispersion, has the opposite sign to r²SCAN+rVV10."}], "notes": ["In the search for the surface with 3 Cl on its Sn atom and 3 F fewer, the learned potential met a form 0.77 eV below its own lowest, in which a ligand was no longer bonded to the reacting atom, and which DFT didn't calculate. That form was passed over, so the state may be metastable.", "With 3 Cl, 1 Cl lies under the surface, and no way there was calculated. So that state's energy isn't that of binding on top.", "In the search for the surface with 4 Cl on its Sn atom and 4 F fewer, the learned potential met a form 0.32 eV below its own lowest, in which a ligand was no longer bonded to the reacting atom, and which DFT didn't calculate. That form was passed over, so the state may be metastable.", "With 4 Cl, 1 Cl lies under the surface, and no way there was calculated. So that state's energy isn't that of binding on top."], "states": {"about": "All of these are r²SCAN+rVV10's, unless a key names another method. An atom's number is its place in the cell, and a bonded neighbour is any atom within about 1.3 times the sum of the covalent radii. A slab's gap and edges are those of the whole thin slab at its k-points, surface states and underside included, so they aren't the material's own. Where a molecule has no bound empty level, its LUMO is a state of its box. The dipole is the whole cell's, and is positive where its positive end is on top. Numbers differ from state to state. Positions are those of the reacting atom, its ligands and their bonded neighbours, or of the atoms around a vacancy, with the vacuum along +z.", "each": [{"state": "the starting surface", "formula": "Sn₃₀F₁₂₀", "bonded_neighbours_Å": {"Sn13": "F79 1.87, F80 1.89, F78 2.03, F83 2.03, F117 2.03, F92 2.03"}, "bonds_that_tie_it_to_the_surface_Å": {"Sn13": [2.03, 2.03, 2.03, 2.03]}, "bader_charges_e": {"Sn13": 2.87}, "gap_eV": {"r²SCAN+rVV10": 4.47, "HSE06-D3(BJ)": 5.94}, "band_edges_from_the_vacuum_eV": {"r²SCAN+rVV10": {"highest_filled": -11.32, "lowest_empty": -6.85}, "HSE06-D3(BJ)": {"highest_filled": -12.55, "lowest_empty": -6.61}}, "dipole_e_Å": 0.0, "positions_Å": "Sn13 6.42 0.00 15.54; F78 7.06 1.93 15.56; F79 6.42 0.00 17.41; F80 6.42 0.00 13.65; F83 8.35 -0.64 15.56; F92 5.78 -1.93 15.56; F117 4.49 0.64 15.56"}, {"state": "the surface with 3 Cl on its Sn atom and 3 F fewer", "formula": "Sn₃₀Cl₃F₁₁₇", "other_starts_relaxed_by_dft_lie_higher_by_eV": [0.19, 0.19, 0.47], "bonded_neighbours_Å": {"Sn13": "F114 2.05, F78 2.09, F89 2.09, Cl148 2.27, Cl149 2.27, Cl150 2.49"}, "bonds_that_tie_it_to_the_surface_Å": {"Sn13": [2.05, 2.09, 2.09]}, "ligands'_bonds_to_metal_atoms_Å": ["Cl: Cl148–Sn13 2.27", "Cl: Cl149–Sn13 2.27", "Cl: Cl150–Sn4 2.46, Cl150–Sn13 2.49"], "rise_from_its_starting_place_Å": 0.66, "bader_charges_e": {"Sn13": 2.44, "Cl148": -0.49, "Cl149": -0.45, "Cl150": -0.53, "sum over the ligands": -1.47}, "gap_eV": {"r²SCAN+rVV10": 3.12, "HSE06-D3(BJ)": 4.14}, "dipole_e_Å": 0.26}, {"state": "the surface with 4 Cl on its Sn atom and 4 F fewer", "formula": "Sn₃₀Cl₄F₁₁₆", "other_starts_relaxed_by_dft_lie_higher_by_eV": [0.0, 0.17], "bonded_neighbours_Å": {"Sn13": "F78 2.06, F113 2.07, Cl149 2.28, Cl150 2.28, Cl147 2.52, Cl148 2.52"}, "bonds_that_tie_it_to_the_surface_Å": {"Sn13": [2.06, 2.07]}, "ligands'_bonds_to_metal_atoms_Å": ["Cl: Cl147–Sn4 2.48, Cl147–Sn13 2.52", "Cl: Cl148–Sn13 2.52, Cl148–Sn16 2.47", "Cl: Cl149–Sn13 2.28", "Cl: Cl150–Sn13 2.28"], "rise_from_its_starting_place_Å": 0.85, "bader_charges_e": {"Sn13": 2.34, "Cl147": -0.54, "Cl148": -0.54, "Cl149": -0.48, "Cl150": -0.45, "sum over the ligands": -2.02}, "gap_eV": {"r²SCAN+rVV10": 3.1, "HSE06-D3(BJ)": 4.09}, "band_edges_from_the_vacuum_eV": {"r²SCAN+rVV10": {"highest_filled": -9.56, "lowest_empty": -6.46}, "HSE06-D3(BJ)": {"highest_filled": -10.3, "lowest_empty": -6.21}}, "dipole_e_Å": 0.31, "positions_Å": "Sn4 10.39 -1.23 15.87; Sn13 6.27 0.32 16.39; Sn16 5.07 -3.93 15.88; F78 6.86 2.16 15.65; F113 4.35 0.64 15.70; Cl147 8.64 -0.05 17.17; Cl148 5.64 -1.96 17.26; Cl149 6.67 -0.44 14.28; Cl150 5.74 1.27 18.40"}, {"state": "HCl", "formula": "HCl", "bonded_neighbours_Å": {"H1": "Cl2 1.28"}, "bader_charges_e": {"H1": 0.29, "Cl2": -0.29}}, {"state": "HF", "formula": "HF", "bonded_neighbours_Å": {"H1": "F2 0.92"}, "bader_charges_e": {"H1": 0.72, "F2": -0.72}}, {"state": "the surface without its Sn atom and 4 F", "formula": "Sn₂₉F₁₁₆", "other_starts_relaxed_by_dft_lie_higher_by_eV": [0.0, 0.07, 0.16], "bonded_neighbours_Å": {"F82": "Sn4 1.90", "F78": "Sn21 1.90", "F77": "Sn10 1.86", "F79": "Sn20 1.90", "Sn21": "F113 1.88, F78 1.90, F114 1.92, F123 2.08, F112 2.10, F143 2.13", "Sn15": "F92 1.86, F93 1.88, F102 2.00, F124 2.01, F91 2.04", "Sn10": "F77 1.86, F70 1.88, F67 2.00, F68 2.01, F69 2.04", "Sn20": "F105 1.89, F79 1.90, F111 2.02, F75 2.03, F99 2.04, F110 2.04"}, "gap_eV": {"r²SCAN+rVV10": 3.42, "HSE06-D3(BJ)": 4.88}, "dipole_e_Å": 0.05, "positions_Å": "Sn10 7.72 16.62 15.20; Sn15 5.11 9.08 15.18; Sn20 5.14 15.41 11.73; Sn21 2.71 14.12 15.61; F77 7.22 15.30 16.40; F78 4.50 13.52 15.63; F79 5.30 15.49 13.62; F82 8.34 12.18 15.63"}, {"state": "SnCl₄", "formula": "SnCl₄", "bonded_neighbours_Å": {"Sn1": "Cl5 2.30, Cl4 2.30, Cl2 2.30, Cl3 2.30"}, "bader_charges_e": {"Sn1": 2.08, "Cl2": -0.52, "Cl3": -0.52, "Cl4": -0.52, "Cl5": -0.52}, "homo_lumo_gap_eV": {"r²SCAN+rVV10": 4.75, "HSE06-D3(BJ)": 5.72}, "positions_Å": "Sn1 7.69 7.36 7.66; Cl2 6.17 6.39 6.24; Cl3 7.32 9.62 7.75; Cl4 7.46 6.47 9.76; Cl5 9.82 6.96 6.89"}, {"state": "SnF₄", "formula": "SnF₄", "bonded_neighbours_Å": {"Sn1": "F5 1.88, F4 1.88, F2 1.88, F3 1.88"}, "bader_charges_e": {"Sn1": 2.72, "F5": -0.68}}, {"state": "SiCl₄", "formula": "SiCl₄", "bonded_neighbours_Å": {"Si1": "Cl3 2.02, Cl2 2.02, Cl5 2.02, Cl4 2.02"}, "bader_charges_e": {"Si1": 3.03, "Cl5": -0.76}}, {"state": "SiFCl₃", "formula": "SiCl₃F", "bonded_neighbours_Å": {"Si1": "F2 1.57, Cl3 2.01, Cl4 2.01, Cl5 2.01"}, "bader_charges_e": {"Si1": 3.14, "F2": -0.86, "Cl5": -0.76}}]}, "run_times": ["r²SCAN+rVV10 relaxation in our DFT code, with the learned potential PET-MAD choosing the steps, 17 runs (145 to 150 atoms): 55 to 123 s each on 16 vCPUs (AMD EPYC).", "r²SCAN+rVV10 single point in our DFT code, with a search for lower electronic states, 17 runs (145 to 150 atoms): 74 to 197 s each on 16 vCPUs (AMD EPYC, AMD EPYC 9755).", "search for low forms with the learned potential PET-MAD and D3(BJ), 11 runs (145 to 150 atoms): 1,172 to 8,498 s each on 16 vCPUs (AMD EPYC, Intel Xeon).", "search for low forms with the learned potential PET-MAD and D3(BJ) (150 atoms): 3,029 s on 32 vCPUs (AMD EPYC).", "rev-vdW-DF2 single point in our DFT code, with a search for lower electronic states, 5 runs (145 to 150 atoms): 54 to 59 s each on 16 vCPUs (AMD EPYC).", "RPBE single point in our DFT code, with a search for lower electronic states, 5 runs (145 to 150 atoms): 41 to 105 s each on 16 vCPUs (AMD EPYC).", "HSE06-D3(BJ) single point in our DFT code, with a search for lower electronic states, 4 runs (145 to 150 atoms): 17 to 21 s each on one H200.", "ωB97M-V single point in our DFT code, with a search for lower electronic states, 3 runs (145 to 150 atoms): 34 to 40 s each on one H200.", "ωB97M-V single point in our DFT code, with a search for lower electronic states (150 atoms): 43 s on one H100.", "search for a molecule's low forms with the learned potential OrbMol-v2, 6 runs (2 to 5 atoms): 9 to 18 s each on 8 vCPUs (AMD EPYC).", "r²SCAN+rVV10 relaxation of a molecule in our DFT code, with the learned potential OrbMol-v2 choosing the steps, 6 runs (2 to 5 atoms): 12 to 20 s each on 16 vCPUs (AMD EPYC).", "r²SCAN+rVV10 single point of a molecule in our DFT code, with a search for lower electronic states, 6 runs (2 to 5 atoms): 30 to 37 s each on 8 vCPUs (AMD EPYC).", "rev-vdW-DF2 single point of a molecule in our DFT code, with a search for lower electronic states, 6 runs (2 to 5 atoms): 18 to 26 s each on 8 vCPUs (AMD EPYC).", "RPBE single point of a molecule in our DFT code, with a search for lower electronic states, 6 runs (2 to 5 atoms): 9 to 12 s each on 8 vCPUs (AMD EPYC).", "HSE06-D3(BJ) single point of a molecule in our DFT code, with a search for lower electronic states, 4 runs (2 to 5 atoms): 17 to 28 s each on 8 vCPUs (AMD EPYC).", "ωB97M-V single point of a molecule in our DFT code, with a search for lower electronic states, 4 runs (2 to 5 atoms): 60 to 99 s each on 8 vCPUs (AMD EPYC).", "HSE06-D3(BJ) single point of a molecule in our DFT code, with a search for lower electronic states, 2 runs (5 atoms): 10 to 11 s each on one H200.", "ωB97M-V single point of a molecule in our DFT code, with a search for lower electronic states, 2 runs (5 atoms): 11 to 13 s each on one H200.", "HSE06-D3(BJ) single point in our DFT code, with a search for lower electronic states (145 atoms): 587 s on 16 vCPUs (Intel Xeon 6975P-C).", "ωB97M-V single point in our DFT code, with a search for lower electronic states (145 atoms): 1,337 s on 16 vCPUs (AMD EPYC).", "r²SCAN+rVV10 single point of the bulk crystal in our DFT code, with a search for lower electronic states (5 atoms): 7 s on 16 vCPUs (AMD EPYC).", "rev-vdW-DF2 single point of the bulk crystal in our DFT code, with a search for lower electronic states (5 atoms): 5 s on 16 vCPUs (AMD EPYC).", "RPBE single point of the bulk crystal in our DFT code, with a search for lower electronic states (5 atoms): 6 s on 16 vCPUs (AMD EPYC).", "HSE06-D3(BJ) single point of the bulk crystal in our DFT code, with a search for lower electronic states (5 atoms): 16 s on one H200.", "ωB97M-V single point of the bulk crystal in our DFT code, with a search for lower electronic states (5 atoms): 18 s on one H100."]}